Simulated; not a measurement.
{"material": "amorphous Ta₅₁Al₃₁Nb₁₈ oxide", "nominal_atomic_percent": {"Al": 9.72, "Nb": 5.64, "O": 68.65, "Ta": 15.99}, "how_its_cells_were_made": "The learned potential PET-MAD-S 1.6 cooled 6 melts of about 101 atoms (starting temperature 4000 to 4500 K) at 89 to 98 K/ps, with its pressure corrected to DFT's, to 45% of their starting temperature, and then to 300 K in a few ps. VASP, in r²SCAN+rVV10 without spin, then relaxed each glass's atoms and volume at 0 K. Springs kept the hot anions from pairing. So fast a quench leaves more disorder than a real glass has, and the composition may really crystallise or unmix.", "cell": "Number 2 of 6. One cell's values scatter about the glass's.", "atoms_in_the_cell": {"Al": 10, "Nb": 6, "O": 70, "Ta": 16}, "structure": {"method": "A learned potential's quench, last relaxed in r²SCAN+rVV10 by our DFT code.", "cubic_cell_side_angstrom": 11.055, "positions_angstrom": {"Al": [[5.39, 6.71, 7.05], [3.29, 5.06, 1.81], [2.44, 6.39, 8.25], [9.49, 3.83, 7.36], [0.07, 7.33, 9.03], [8.62, 0.04, 0.23], [0.18, 9.19, 0.44], [0.66, 3.91, 5.24], [0.12, 1.23, 0.45], [5.57, 1.37, 10.81]], "Nb": [[4.14, 9.36, 4.9], [7.51, 8.14, 9.71], [2.7, 7.87, 11.0], [8.74, 7.13, 6.99], [2.65, 0.85, 9.23], [0.35, 1.07, 6.19]], "O": [[8.14, 9.26, 7.58], [2.84, 4.67, 8.64], [5.4, 6.43, 5.22], [10.3, 7.85, 1.01], [6.44, 0.25, 7.16], [8.45, 0.3, 2.02], [6.5, 2.53, 0.93], [3.91, 3.94, 5.13], [8.04, 3.8, 6.09], [10.07, 8.31, 6.28], [3.16, 2.72, 9.84], [10.41, 9.62, 3.05], [5.7, 8.85, 3.96], [1.72, 2.4, 5.16], [2.4, 3.56, 2.06], [0.11, 4.28, 0.31], [11.05, 3.67, 8.49], [9.39, 7.47, 8.96], [6.98, 7.03, 7.81], [4.85, 4.65, 1.11], [2.76, 8.09, 5.18], [9.77, 0.55, 7.05], [3.61, 6.48, 6.92], [8.33, 4.24, 0.63], [10.95, 0.98, 4.15], [2.56, 6.19, 0.69], [4.06, 8.93, 0.69], [7.25, 0.84, 10.38], [5.38, 4.97, 7.75], [9.42, 1.79, 10.91], [1.59, 5.32, 5.61], [10.84, 2.23, 1.88], [0.91, 10.23, 5.82], [1.01, 1.9, 10.17], [6.05, 3.77, 3.51], [8.22, 8.09, 3.02], [2.37, 10.74, 10.58], [4.04, 0.0, 5.69], [6.65, 6.1, 2.51], [9.71, 5.59, 7.11], [5.05, 8.73, 6.69], [3.35, 7.47, 9.33], [5.91, 2.92, 9.68], [5.84, 1.96, 5.12], [1.43, 1.21, 7.64], [3.99, 2.3, 7.24], [8.35, 1.28, 4.86], [3.41, 6.01, 3.27], [1.0, 5.91, 9.41], [8.52, 3.42, 3.04], [1.62, 0.76, 1.69], [8.0, 6.79, 5.26], [0.89, 8.46, 10.07], [1.67, 9.08, 1.33], [1.13, 7.51, 7.51], [3.15, 10.36, 8.07], [4.68, 0.66, 9.38], [4.53, 0.61, 0.98], [0.34, 7.48, 4.17], [5.83, 9.15, 9.27], [3.33, 1.56, 3.54], [8.37, 9.93, 4.87], [10.44, 10.7, 0.25], [0.26, 3.82, 3.53], [8.47, 3.36, 8.72], [3.41, 9.99, 3.28], [10.55, 2.99, 6.16], [7.0, 6.85, 10.73], [9.9, 5.76, 2.6], [8.19, 9.45, 10.81]], "Ta": [[8.14, 10.74, 6.55], [3.4, 5.71, 5.1], [1.52, 2.24, 3.01], [4.02, 1.98, 5.24], [10.02, 4.05, 1.86], [7.92, 2.78, 10.37], [1.21, 3.91, 9.75], [10.02, 7.67, 2.8], [9.36, 11.05, 3.57], [6.74, 7.25, 3.92], [7.48, 2.93, 4.62], [3.16, 10.52, 1.47], [6.5, 4.25, 1.79], [5.03, 10.21, 8.01], [4.5, 3.56, 8.52], [0.83, 8.36, 5.77]]}}, "density": {"method": "The volume that VASP's r²SCAN+rVV10 gave after the learned potential's quench.", "known_error": "It was 4% from the measured density (root mean square) in 45 oxide glasses and dense films.", "g_per_cm3": 5.95}, "thermal_conductivity": {"method": "Calculated by the harmonic theory of Allen and Feldman, in r²SCAN+rVV10 without spin, by our plane-wave PAW DFT code. That relaxed the cell's atoms again at its volume, to 0.003 eV/Å, and found its force constants by perturbation theory, at 500 eV and Γ. They were interpolated to 4×4×4 wavevectors, with the long-ranged forces of the Born charges. A mode's diffusivity sums its couplings to the others by the heat flux, and we gave that sum's delta function a Gaussian's standard deviation of 1.2 meV, which is four spacings of the lower half of the modes. The modes have Bose–Einstein statistics, and the structure is frozen at every temperature. Anharmonicity, the long free paths of sound waves, any electrons' heat and a film's interfaces are left out.", "known_error": "It usually reads low, and it failed its check on films. For about 55 bulk oxide glasses at room temperature, it gave a median 0.8 of the measured value, and 0.65 to 1.1 for eight in ten. About a quarter of those were measured as diffusivities, which we multiplied by our own heat capacities. For 19 oxide and nitride films the median was 0.8 too, but that range was 0.5 to 1.6, and it predicted the changes between one laboratory's films no better than assuming none. In–Zn and In–Ga–Zn oxides read 0.45 to 0.75, and no oxide of Hf or Zr could be checked. Other temperatures are nearly unchecked, and the cold values can be much lower still, as Si₃N₄'s was at 100 K.", "at_300_k_w_per_m_k": 0.735, "along_x_y_and_z_at_300_k_w_per_m_k": [0.737, 0.742, 0.727], "by_temperature_w_per_m_k": {"100 K": 0.362, "150 K": 0.5, "200 K": 0.601, "250 K": 0.678, "300 K": 0.735, "400 K": 0.814, "500 K": 0.861, "600 K": 0.89}}, "dielectric_response": {"method": "Perturbation theory in r²SCAN+rVV10 by our DFT code, on a shifted 2×2×2 mesh, with the ions' part from the harmonic modes at Γ. One soft mode can dominate that part in a cell.", "known_error": "These weren't themselves checked against measurements. In 356 oxide cells both constants were a median 2% above those of a method in VASP, whose static constant erred by about 25% against measured oxides. That one was 1.6 to 1.8 times too high for five of nine films with much La or Zr, and only 0.4 to 0.6 of the four highest measured constants, those of Nb₂O₅, SrTa₂O₆, LaLuO₃ and a bismuth borate.", "electronic_dielectric_constant": 3.92, "static_dielectric_constant": 14.7, "mean_born_charges_e": {"Al": 3.29, "Nb": 5.68, "O": -2.28, "Ta": 5.8}}, "run_times": ["r²SCAN+rVV10 relaxation, perturbation theory with a field and Allen–Feldman sums in our DFT code (102 atoms): 536 s on 16 vCPUs (AMD EPYC)."]}